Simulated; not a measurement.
{"formula": "Ca2SiO4", "space_group": "C2", "property": "Bader charges", "method": {"name": "r²SCAN, with Bader's analysis of the density", "program": "our DFT code", "known_error": "In our tests on over 100 crystals, our DFT code's and VASP's mean charges of an element differed by 0.01 e in the median, and by about 0.3 e at most, in perchlorates, where our DFT code's match a calculation with all the electrons."}, "notes": ["Sites are numbered by element in the order of the structure's list, and are given only where an element's atoms differ by 0.05 e or more.", "A Bader charge is not an oxidation state: in a salt it's usually smaller, and in an alloy it also counts how the atoms share the space.", "Our own script averages the atoms' charges, and gives any maximum of the density on a bond between two like atoms of a non-metal or metalloid to those atoms.", "The remaining notes are on the crystal's structure and ground state.", "The gap in r²SCAN is typically 20 to 30% too narrow, by our tests."], "values": {"mean_charges_e": {"Ca": 1.61, "Si": 3.3, "O": -1.63}, "charges_of_unlike_sites_e": {"Ca1": 1.58, "Ca2": 1.64, "Ca3": 1.61}, "mean_basin_volumes_Å3": {"Ca": 12.3, "Si": 2.8, "O": 15.9}}, "structure": {"cell": {"a": 10.011, "b": 5.219, "c": 6.976, "beta": 93.97}, "sites": [["Ca", "2a", 0, 0, 0], ["Ca", "2b", 0, 0.0497, 0.5], ["Ca", "4c", 0.161, 0.4916, 0.1952], ["Si", "4c", 0.1695, 0.5142, 0.712], ["O", "4c", 0.0841, 0.3521, 0.8623], ["O", "4c", 0.1279, 0.8147, 0.7477], ["O", "4c", 0.1389, 0.409, 0.4973], ["O", "4c", 0.17, 0.971, 0.2242]], "relaxed_in": "r²SCAN", "starting_structure": "a calculated one from the Alexandria database"}, "ground_state": {"method": "r²SCAN", "program": "our DFT code", "energy_above_hull_meV_per_atom": 83, "magnetic_order": "none"}, "notes_on_the_results": {"notes": ["The remaining notes are on the crystal's structure and ground state.", "The crystal lies 83 meV per atom above another structure of this formula, a measured one (COD 9014595) in space group Pnma."]}, "run_times": {"this_property": ["Our DFT code, r²SCAN single point with Bader charges (14 atoms, 240 k-points): 8 s on 16 vCPUs (AMD EPYC)."]}}